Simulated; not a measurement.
{"formula": "Sb", "space_group": "R-3m", "property": "sound speeds, the Debye temperature, and rough estimates of the thermal conductivity", "method": {"name": "Christoffel's equation for sound, starting from the crystal as relaxed in r²SCAN", "program": "dft", "run_in": "r²SCAN", "by_quantity": ["Debye temperature, longitudinal speed of sound, transverse speed of sound: r²SCAN, from the elastic constants"], "in_general": "The elastic constants, from strained cells in the ground state's own method, give the speeds and the Debye temperature. Cahill's model gives the conductivity of a glass, and Slack's formula a rough one for the crystal, with no scattering calculated and the anharmonicity guessed from Poisson's ratio. In our test on 51 measured crystals, with r²SCAN's elastic constants, Slack's was typically off by a factor of 2.6, either way. The ground state's own program gives the stresses. Our own scripts fit the elastic constants to them, and apply the published formulas.", "caveats": ["r²SCAN has no long-range dispersion forces, so any speed that rests on contacts between neutral layers, chains or molecules is unsure."]}, "notes": ["r²SCAN has no long-range dispersion forces, so any speed that rests on contacts between neutral layers, chains or molecules is unsure."], "values": {"longitudinal_sound_speed_of_a_polycrystal_in_km/s": 3.23, "shear_sound_speed_of_a_polycrystal_in_km/s": 1.96, "Debye_mean_of_the_sound_speeds_in_km/s": 2.04, "highest_sound_speed_in_any_direction_in_km/s": 4.21, "lowest_sound_speed_in_any_direction_in_km/s": 1.46, "acoustic_impedance_of_a_polycrystal_in_MRayl": 20.7, "Debye_temperature_from_the_elastic_constants_in_K": 192, "least_lattice_thermal_conductivity_at_300_K_by_Cahill's_model_in_W/(m_K)": 0.39, "lattice_thermal_conductivity_at_300_K_by_Slack's_formula_in_W/(m_K)": null}, "structure": {"cell": {"a": 4.34, "c": 11.615}, "sites": [["Sb", "6c", 0, 0, 0.2314]], "relaxed_in": "r²SCAN", "starting_structure": "a measured one from the Crystallography Open Database"}, "notes_on_the_results": {"notes": ["Sound, from the elastic constants by the DFT code's r²SCAN: in a polycrystal 3.23 km/s lengthwise and 1.96 in shear, from a bulk modulus of 34.1 GPa, a shear modulus of 24.6 GPa and a density of 6.40 g/cm³. Its acoustic impedance is 20.7 MRayl.", "The three waves' speeds in km/s are 3.88, 2.85 and 1.47 along a; 2.22, 2.17 and 2.17 along c. Over all directions they range from 1.46 to 4.21.", "Debye temperature: 192 K, from a mean speed of 2.04 km/s, which is over the single crystal's directions and weights the slowest waves most.", "Cahill's model gives 0.39 W/(m K) at 300 K for the conductivity that its lattice would have as a glass, which is roughly the least that it could have.", "In r²SCAN it is a metal, whose electrons carry and scatter heat, so Slack's estimate is left out."]}, "run_times": {"this_calculation": ["r²SCAN relaxation in a fixed cell for the elastic constants, 4 runs (2 atoms, 19×19×19 k-mesh): from 42 s (4 steps) to 70 s (5 steps) on 16 vCPUs (AMD EPYC), summing to 3.4 min."]}}